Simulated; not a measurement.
{"formula": "GeO2", "space_group": "P4_2/mnm", "property": "a dopant's or impurity's charge states, levels and formation energy", "of": {"defect": "Cr on Ge's site"}, "series": ["Guests on Ge's site in GeO2 (P4_2/mnm)", "Cr on Ge's site in different crystals"], "results": {"r²SCAN": {"method": {"name": "r²SCAN supercell at one k-point, searched from several starting structures in PBEsol, corrected for its size, and set against HSE06's band edges", "program": "VASP 6.6.1 for the supercells and the alignment of the band edges, and our DFT code for the host's permittivities, gap in HSE06 and competing phases, with our own scripts for the search, the relaxations and the size correction", "known_error": "As it's run here, against 45 measured levels of 3d metals on a site (19 in Si or Ge), this method was 0.21 eV off on average, or 17% of the gap (101% at worst), and mostly too high, where guessing mid-gap is 24% off. Any that it didn't find in the gap (8) count as at its edge. That missed our pass mark, since it often mistook the change from one guest to another. As it's run here, 30 levels of 3d metals were 0.19 eV from measured ones on average, or 22% of their mean depth, and mostly too high. Any that it didn't find in the gap (1) count as at its edge. The tests of the method as it's run here weren't blind: the calculation, and our rules for which values count, were refined after results on those cases had been seen, though nothing was fitted to them. With earlier builds and no larger supercell, a blind test passed our mark on 28 levels of Ti to Cu, nearly all in tetrahedral semiconductors, whose depths were 0.18 eV from measured ones on average (21% of the mean depth), though both in gaps of over 3.5 eV were 0.8 eV too high. Formation energies were checked only for 8 interstitial 3d metals in Si, and were 0.43 eV (16%) from measured ones on average, and mostly too low.", "formation_energies": "They are VASP's, and aren't shifted to our DFT code's, since no repeat in that code gave one. Only one of the host's elements is set by our DFT code's formation energy of the host. VASP's PAW files here are lighter, and on 247 binary compounds such files' formation energies differed from our DFT code's by 2% on average, but by up to 0.6 eV an ion in oxides."}, "values": {"stable_charges": null, "transition_levels": null, "formation_energy_with_fermi_level_at_valence_band_top_eV": null, "formation_energy_with_fermi_level_in_mid_gap_eV": null}}, "HSE06": {"method": {"name": "HSE06 supercell at one k-point, with the atoms relaxed from where r²SCAN left them after a search in PBEsol, and corrected for its size", "program": "Our DFT code, after the semilocal runs in VASP 6.6.1, with our own scripts for the search, the relaxations and the size correction", "known_error": "As it's run here, against 45 measured levels of 3d metals on a site (19 in Si or Ge), this method was 0.18 eV off on average, or 16% of the gap (101% at worst), where guessing mid-gap is 24% off. Any that it didn't find in the gap (7) count as at its edge. That missed our pass mark, since it often mistook the change from one guest to another. As it's run here, 30 levels of 3d metals were 0.18 eV from measured ones on average, or 21% of their mean depth. Any that it didn't find in the gap (5) count as at its edge. The tests of the method as it's run here weren't blind: the calculation, and our rules for which values count, were refined after results on those cases had been seen, though nothing was fitted to them."}, "values": {"stable_charges": null, "transition_levels": null}}, "DD-RSH-CAM": {"method": {"name": "DD-RSH-CAM supercell at one k-point, with the atoms relaxed from where r²SCAN left them after a search in PBEsol, and corrected for its size", "program": "Our DFT code, after the semilocal runs in VASP 6.6.1, with our own scripts for the search, the relaxations and the size correction", "known_error": "As it's run here, against 42 measured levels of 3d metals on a site (19 in Si or Ge), this method was 0.23 eV off on average, or 19% of the gap (89% at worst), where guessing mid-gap is 24% off. Any that it didn't find in the gap (7) count as at its edge. That missed our pass mark, since it often mistook the change from one guest to another. It gave no value for 3 more. As it's run here, 27 levels of 3d metals were 0.44 eV from measured ones on average, or 51% of their mean depth. We count that as a miss. Any that it didn't find in the gap (7) count as at its edge. It gave no value for 3 more, which may be the harder ones. The tests of the method as it's run here weren't blind: the calculation, and our rules for which values count, were refined after results on those cases had been seen, though nothing was fitted to them."}, "values": {"stable_charges": null, "transition_levels": null}}}, "agreement": "No functional gave this defect settled charges or levels, so there are none to compare.", "explaining_quantities": {"about": "These are for the first supercell, and the charges that came out stable, except those whose energy is only an estimate. Each functional relaxes from the last one's structure, and stops once it's predicted to gain under 8 meV more (16 in r²SCAN, after its first step), so distances may be a few hundredths of an Å off its own minimum, or still the last one's. One k-point can split bonds that should be equal, by as much as 6% for a soft centre in a narrow gap, and so a splitting of that size doesn't show a real distortion. A guest's move off its site may be false too. Orbitals are Kohn–Sham ones at the supercell's one k-point, which misses the band edges, and count from that functional's own valence-band top with no correction for the cell's charge, so they aren't transition levels. The nearest atoms needn't all be bonded.", "host_band_edges_on_r²SCAN's_structure_with_the_mean_potentials_aligned": {"r²SCAN": {"valence_band_top_eV": 0.0, "conduction_band_bottom_eV": 2.48}, "HSE06": {"valence_band_top_eV": -0.94, "conduction_band_bottom_eV": 2.82}}, "r²SCAN": {"moments_and_shares": "within VASP's atomic spheres", "nearest_atoms_of_the_replaced_atom_Å": {"O": [1.88, 1.88, 1.88, 1.88, 1.9, 1.9]}, "by_charge": {"+1": {"is_settled": false, "nearest_atoms_Å": {"O": [1.85, 1.85, 1.85, 1.86, 1.87, 1.88]}, "guest_off_its_site_Å": 0.0, "largest_move_of_a_host_atom_Å": 0.03, "the_cell's_moment_μB": 1, "moment_on_the_guest_μB": 1.22, "highest_filled_orbital": {"eV": -0.22, "percent_on_the_guest": 0}, "lowest_empty_orbital": {"eV": 0.22, "percent_on_the_guest": 63}}, "0": {"is_settled": false, "nearest_atoms_Å": {"O": [1.89, 1.9, 1.9, 1.9, 1.9, 1.9]}, "guest_off_its_site_Å": 0.0, "largest_move_of_a_host_atom_Å": 0.02, "the_cell's_moment_μB": 2, "moment_on_the_guest_μB": 1.88, "highest_filled_orbital": {"eV": 0.17, "percent_on_the_guest": 60}, "lowest_empty_orbital": {"eV": 0.98, "percent_on_the_guest": 73}}, "-1": {"is_settled": false, "nearest_atoms_Å": {"O": [1.94, 1.94, 1.94, 1.94, 1.95, 1.95]}, "guest_off_its_site_Å": 0.0, "largest_move_of_a_host_atom_Å": 0.06, "the_cell's_moment_μB": 3, "moment_on_the_guest_μB": 2.61, "highest_filled_orbital": {"eV": 1.36, "percent_on_the_guest": 76}, "lowest_empty_orbital": {"eV": 3.61, "percent_on_the_guest": 1}}}}, "HSE06": {"moments_and_shares": "Hirshfeld's and Voronoi's, in our DFT code", "nearest_atoms_of_the_replaced_atom_Å": {"O": [1.88, 1.88, 1.88, 1.88, 1.91, 1.91]}, "by_charge": {"+1": {"is_settled": false, "nearest_atoms_Å": {"O": [1.84, 1.84, 1.84, 1.84, 1.87, 1.87]}, "guest_off_its_site_Å": 0.0, "largest_move_of_a_host_atom_Å": 0.04, "the_cell's_moment_μB": 1, "moment_on_the_guest_μB": 1.22, "highest_filled_orbital": {"eV": -0.21, "percent_on_the_guest": 0}, "lowest_empty_orbital": {"eV": 1.4, "percent_on_the_guest": 58}}, "0": {"is_settled": false, "nearest_atoms_Å": {"O": [1.89, 1.89, 1.89, 1.89, 1.89, 1.9]}, "guest_off_its_site_Å": 0.0, "largest_move_of_a_host_atom_Å": 0.02, "the_cell's_moment_μB": 2, "moment_on_the_guest_μB": 1.9, "highest_filled_orbital": {"eV": -0.18, "percent_on_the_guest": 0}, "lowest_empty_orbital": {"eV": 2.41, "percent_on_the_guest": 71}}, "-1": {"is_settled": false, "nearest_atoms_Å": {"O": [1.95, 1.95, 1.95, 1.95, 1.96, 1.96]}, "guest_off_its_site_Å": 0.0, "largest_move_of_a_host_atom_Å": 0.07, "the_cell's_moment_μB": 3, "moment_on_the_guest_μB": 2.73, "highest_filled_orbital": {"eV": 0.66, "percent_on_the_guest": 58}, "lowest_empty_orbital": {"eV": 4.95, "percent_on_the_guest": 1}}}}, "DD-RSH-CAM": {"moments_and_shares": "Hirshfeld's and Voronoi's, in our DFT code", "nearest_atoms_of_the_replaced_atom_Å": {"O": [1.87, 1.87, 1.87, 1.87, 1.92, 1.92]}, "by_charge": {"+1": {"is_settled": false, "nearest_atoms_Å": {"O": [1.85, 1.86, 1.88, 1.89, 1.89, 1.97]}, "guest_off_its_site_Å": 0.06, "largest_move_of_a_host_atom_Å": 0.17, "the_cell's_moment_μB": 1, "moment_on_the_guest_μB": 1.95, "highest_filled_orbital": {"eV": -0.22, "percent_on_the_guest": 0}, "lowest_empty_orbital": {"eV": 3.24, "percent_on_the_guest": 12}}, "0": {"is_settled": false, "nearest_atoms_Å": {"O": [1.89, 1.89, 1.89, 1.89, 1.9, 1.9]}, "guest_off_its_site_Å": 0.0, "largest_move_of_a_host_atom_Å": 0.02, "the_cell's_moment_μB": 2, "moment_on_the_guest_μB": 1.94, "highest_filled_orbital": {"eV": -0.18, "percent_on_the_guest": 0}, "lowest_empty_orbital": {"eV": 4.13, "percent_on_the_guest": 75}}, "-1": {"is_settled": false, "nearest_atoms_Å": {"O": [1.95, 1.95, 1.95, 1.95, 1.97, 1.97]}, "guest_off_its_site_Å": 0.0, "largest_move_of_a_host_atom_Å": 0.08, "the_cell's_moment_μB": 3, "moment_on_the_guest_μB": 2.79, "highest_filled_orbital": {"eV": -0.12, "percent_on_the_guest": 11}, "lowest_empty_orbital": {"eV": 6.48, "percent_on_the_guest": 1}}}}}, "structure": {"host": {"relaxed_in": "r²SCAN", "relaxed_by": "our DFT code", "cell": {"a": 4.412, "c": 2.87}, "sites": [["Ge", "2a", 0, 0, 0], ["O", "4f", 0.3061, 0.3061, 0]], "starting_structure": "a measured one from the Crystallography Open Database"}, "defect_in_r²SCAN": {"supercell_vectors_Å": [[0.0, 8.823, -5.74], [8.823, 0.0, -5.74], [-8.823, 0.0, -5.74]], "the_16_nearest_atoms_from_the_guest_by_charge_Å": {"+1, not settled": [["O", -0.85, 0.85, -1.41], ["O", -0.85, 0.85, 1.41], ["O", 0.85, -0.85, -1.41], ["O", 0.85, -0.85, 1.41], ["O", 1.33, 1.32, 0.0], ["O", -1.33, -1.33, 0.0], ["Ge", 0.0, 0.0, -2.89], ["Ge", 0.0, 0.0, 2.89], ["O", -1.35, 3.06, 0.0], ["O", -3.06, 1.34, 0.0], ["O", 3.06, -1.35, 0.0], ["O", 1.35, -3.07, 0.0], ["O", 1.34, 1.34, -2.86], ["O", 1.34, 1.34, 2.86], ["O", -1.34, -1.34, -2.86], ["O", -1.34, -1.34, 2.86]], "0, not settled": [["O", 1.34, 1.34, 0.0], ["O", 0.86, -0.87, -1.45], ["O", -0.86, 0.86, 1.45], ["O", -1.34, -1.34, 0.0], ["O", 0.86, -0.87, 1.45], ["O", -0.87, 0.86, -1.45], ["Ge", 0.0, 0.0, 2.87], ["Ge", 0.0, 0.0, -2.87], ["O", 3.07, -1.35, 0.0], ["O", -1.35, 3.07, 0.0], ["O", -3.07, 1.35, 0.0], ["O", 1.35, -3.07, 0.0], ["Ge", 2.21, 2.2, 1.44], ["Ge", 2.2, -2.21, 1.44], ["Ge", -2.21, 2.21, 1.44], ["Ge", 2.2, -2.21, -1.44]], "-1, not settled": [["O", 0.88, -0.88, 1.49], ["O", 0.88, -0.88, -1.49], ["O", -0.88, 0.88, 1.49], ["O", -0.88, 0.88, -1.49], ["O", 1.38, 1.38, 0.0], ["O", -1.38, -1.38, 0.0], ["Ge", 0.0, 0.0, 2.86], ["Ge", 0.0, 0.0, -2.86], ["O", 3.07, -1.35, 0.0], ["O", 1.35, -3.07, 0.0], ["O", -3.07, 1.35, 0.0], ["O", -1.35, 3.07, 0.0], ["Ge", 2.19, -2.19, 1.44], ["Ge", -2.19, 2.19, -1.44], ["Ge", -2.19, 2.19, 1.44], ["Ge", 2.19, -2.19, -1.44]]}}}, "notes": {"on all the methods": ["Charges from +2 to −2 were calculated, in a supercell of 96 atoms whose images lie 10.5 Å apart. There, at one mean-value k-point, away from Γ, VASP relaxed 33 defect structures with PBEsol, and then, with r²SCAN, the best at each charge that the defect held. A relaxation stops, often at its first step in the second functional, once it is predicted to gain under 4 meV more in the first or 8 meV in the second (16 after its first step), and that gain is counted. One that runs out of steps may have up to 50 meV left. The size correction (after Kumagai and Oba) uses a static permittivity of 10.5 to 14.3 by axis.", "Only the nearest neighbours are listed, so longer bonds may be left out.", "Every value leaves out spin–orbit coupling, which in r²SCAN hardly changes the host's gap.", "The host was relaxed with its symmetry kept. On a coarser k-mesh that both codes took, VASP's gap with the supercell's PAW files differs from our DFT code's in HSE06 by −0.042 eV (−1.1%), and in DD-RSH-CAM by −0.134 eV (−2.6%). The conduction-band bottom is set by our DFT code's gap, so depths below it from VASP's cells would change by as much against VASP's own.", "DD-RSH-CAM's share of exact exchange comes from the electronic permittivity in r²SCAN, and wasn't made self-consistent. Fitted to the screening in the random-phase approximation on r²SCAN's bands, its inverse range is 1.53 Å⁻¹.", "The search can miss a lower structure. In the quickest 59 settled defects of a random sample, twelve further random starting structures at each charge that they held lowered the least energy at some Fermi level by over 0.1 eV in 8, in r²SCAN's first supercell, and by up to 1.3 eV (26% of that gap). This record's search had no such random structures.", "To scale any error here, 0.1 eV is 2.7% of this crystal's gap in HSE06. The tests and other runs of ours that the methods' notes cite mostly used earlier builds of the programs."], "on r²SCAN": ["The band edges are HSE06's, by our DFT code, 3.8 eV apart, with the top placed by VASP. Aligned by the mean electrostatic potential, HSE06's valence-band top lies 0.94 eV below r²SCAN's, and its conduction-band bottom 0.34 eV above r²SCAN's, whose gap is 2.48 eV with the supercell's settings. Unless it is said below, a deep level stays put while those edges move, so its depth changes by that edge's shift.", "The defect's levels aren't settled, since at a charge of +2 a run didn't finish or didn't settle.", "The study goes on without counting those runs of the defect, so none of the numbers below is settled. That leaves no calculated state at a charge of +2, though one there may be stable. It may lie far lower, so any formation energy below may be far too high, and any charge beyond those that were calculated is a guess. As the Fermi level rises through the gap, the defect's charge goes from +1 to 0, then −1. (+1/0) lies 0.96 eV above the valence-band top and 2.79 eV below the conduction-band bottom. (0/−1) lies 2.17 eV above the valence-band top and 1.58 eV below the conduction-band bottom.", "At a charge of +1, with one unpaired electron and 75% of the atoms' spin on one Cr, it has 6 O at 1.85 to 1.88 Å, where Ge had 6 O at 1.88 to 1.91 Å. At a charge of 0, with two unpaired electrons and 91% of the atoms' spin on one Cr, it has 6 O at 1.90 Å, where Ge had 6 O at 1.88 to 1.91 Å. At a charge of −1, with three unpaired electrons and 97% of the atoms' spin on one Cr, it has 6 O at 1.94 Å, where Ge had 6 O at 1.88 to 1.91 Å.", "Formation energy, not settled: 0.37 eV with the Fermi level in mid-gap (−0.59 eV at the valence-band top and −1.21 eV at the conduction-band bottom), under the conditions of growth that favour the defect most, with chemical potentials, counted from the elements at 0 K, of −4.49 eV for Cr and −3.25 eV for Ge, in equilibrium with O₂ gas at 1000 K and 1 bar and solid Cr₂O₃ from the Materials Project. Where the energy is below zero, the defect would form until it had moved the Fermi level.", "At a charge of −1 the defect can capture a hole from the valence-band top, which frees 2.17 eV. Its luminescence isn't settled, since its levels aren't, so these numbers are only for information. The atoms then move, by 0.7 amu^½ Å in mass-weighted distance, and give 0.74 eV to phonons, so the emission peaks at 1.43 eV. Of that relaxation, 0.34 eV is the correction for the cell's size, mostly for the ions' polarisation beyond it. The motion and its forces are only those within the cell. By the forces that set off that motion, the phonons' mean energy is 91 meV, and so the Huang–Rhys factor is 8.1. That makes the band 0.61 eV wide at half its height in the cold, and 0.63 eV at 300 K. The two states' parabolas cross 0.69 eV up, which is the classical barrier to capture without light. Any error in HSE06's gap passes into these energies.", "At a charge of 0 at least one starting structure didn't settle, or moved atoms too far out for this cell, and is left out. Where Cr has a partly filled d or f shell, its levels are less sure, since r²SCAN misplaces such a shell.", "The chemical potentials rest on energies at 0 K in r²SCAN, by our DFT code, of the elements, the host and any competing phases, each relaxed within its symmetry and searched for lower magnetic states in small cells. Those phases were picked from lists of known and predicted crystals by earlier calculations and learned potentials' estimates, so one may have been missed. Unmeasured cells that seem to be only the host with a little of the guest weren't counted."], "on HSE06": ["The defect's levels aren't settled, since at a charge of +2 a run didn't finish or didn't settle. The study goes on without counting those runs of the defect, so none of the numbers below is settled. That leaves no calculated state at a charge of +2, though one there may be stable. It may lie far lower, so any formation energy below may be far too high, and any charge beyond those that were calculated is a guess.", "Our DFT code then relaxed the perfect cell and five of the defect's structures in HSE06, on the same lattice. The perfect cell's atoms moved by up to 0.01 Å, which gained 0.04 eV, and the defect's structures were given the same moves beforehand. The valence-band top and the gap of 3.78 eV are HSE06's by our DFT code for the crystal's own cell, whose atoms were relaxed likewise, but on a k-mesh and with its symmetry kept. That widened the gap by 0.02 eV.", "At each structure's end our DFT code searched for a lower electronic state, with the net spin free. The atoms were held in that search, so it can miss a state that is lower only once they have moved. At a charge of −2 it found a state 1.87 eV lower, with a net moment of 4.0 μB, which isn't counted, since a carrier is in a band or a wide orbital there, which gains too much by exchange with itself in so small a cell.", "As the Fermi level rises through the gap, the defect's charge goes from +1 to 0, then −1. (+1/0) lies 0.22 eV above the valence-band top and 3.56 eV below the conduction-band bottom. (0/−1) lies 1.55 eV above the valence-band top and 2.23 eV below the conduction-band bottom.", "Counting from the valence-band top, the study from r²SCAN's energies, in HSE06's gap of 3.76 eV on r²SCAN's structure, has (+1/0) at 0.96 eV; (0/−1) at 2.17 eV.", "At a charge of +1, with one unpaired electron and 80% of the atoms' spin on one Cr, it has 6 O at 1.84 to 1.87 Å, where Ge had 6 O at 1.87 to 1.92 Å. At a charge of 0, with two unpaired electrons and 92% of the atoms' spin on one Cr, it has 6 O at 1.89 Å, where Ge had 6 O at 1.87 to 1.92 Å. At a charge of −1, with three unpaired electrons and 91% of the atoms' spin on one Cr, it has 6 O at 1.95 Å, where Ge had 6 O at 1.87 to 1.92 Å.", "The defect's own relaxation in HSE06 gained 0.01 eV at +1, 0.00 eV at 0, 0.01 eV at −1 and 0.33 eV at −2.", "At a charge of 0 the defect can capture an electron from the conduction-band bottom, which frees 2.23 eV. Its luminescence isn't settled, since its levels aren't, so these numbers are only for information. The atoms then move, by 0.9 amu^½ Å in mass-weighted distance, and give 0.88 eV to phonons, so the emission peaks at 1.35 eV. Of that relaxation, 0.36 eV is the correction for the cell's size, mostly for the ions' polarisation beyond it. The motion and its forces are only those within the cell. By the forces that set off that motion, the phonons' mean energy is 94 meV, and so the Huang–Rhys factor is 9.3. That makes the band 0.68 eV wide at half its height in the cold, and 0.69 eV at 300 K. The two states' parabolas cross 0.52 eV up, which is the classical barrier to capture without light. Any error in HSE06's gap passes into these energies.", "At a charge of 0 at least one starting structure didn't settle, or moved atoms too far out for this cell, and is left out. Where Cr has a partly filled d or f shell, its levels are less sure, since its starting structures and spins come from semilocal functionals, and a hybrid too can misplace such a shell."], "on DD-RSH-CAM": ["The defect's levels aren't settled, since at a charge of +2 a run didn't finish or didn't settle. The study goes on without counting those runs of the defect, so none of the numbers below is settled. That leaves no calculated state at a charge of +2, though one there may be stable. It may lie far lower, so any formation energy below may be far too high, and any charge beyond those that were calculated is a guess.", "Our DFT code then relaxed the perfect cell and five of the defect's structures in DD-RSH-CAM, on the same lattice. The perfect cell's atoms moved by up to 0.01 Å, which gained 0.12 eV, and the defect's structures were given the same moves beforehand. The valence-band top and the gap of 5.19 eV are DD-RSH-CAM's by our DFT code for the crystal's own cell, whose atoms were relaxed likewise, but on a k-mesh and with its symmetry kept. That widened the gap by 0.04 eV. DD-RSH-CAM's share of exact exchange falls from 100% at short range to 25% at long range, which is the inverse of the crystal's electronic permittivity, and is half way between at 0.3 Å.", "At each structure's end our DFT code searched for a lower electronic state, with the net spin free. The atoms were held in that search, so it can miss a state that is lower only once they have moved. At a charge of −2 it found a state 1.92 eV lower, with a net moment of 2.0 μB, which isn't counted, since a carrier is in a band or a wide orbital there, which gains too much by exchange with itself in so small a cell.", "As the Fermi level rises through the gap, the defect's charge goes from +1 to 0, then −1. (+1/0) lies 1.00 eV above the valence-band top and 4.19 eV below the conduction-band bottom. (0/−1) lies 1.70 eV above the valence-band top and 3.49 eV below the conduction-band bottom.", "Counting from the valence-band top, the study from r²SCAN's energies, in HSE06's gap of 3.8 eV, has (+1/0) at 0.96 eV; (0/−1) at 2.17 eV. That puts (+1/0) 2.79 eV and (0/−1) 1.58 eV below HSE06's conduction-band bottom.", "At a charge of +1, with one unpaired electron and 91% of the atoms' spin on one Cr and one O, it has 6 O at 1.85 to 1.97 Å, where Ge had 6 O at 1.87 to 1.92 Å. At a charge of 0, with two unpaired electrons and 93% of the atoms' spin on one Cr, it has 6 O at 1.89 Å, where Ge had 6 O at 1.87 to 1.92 Å. At a charge of −1, with three unpaired electrons and 93% of the atoms' spin on one Cr, it has 6 O at 1.96 Å, where Ge had 6 O at 1.87 to 1.92 Å.", "The defect's own relaxation in DD-RSH-CAM gained 0.69 eV at +1, 0.01 eV at 0, 0.03 eV at −1 and 0.66 eV at −2.", "At a charge of 0 the defect can capture an electron from the conduction-band bottom, which frees 3.49 eV. Its luminescence isn't settled, since its levels aren't, so these numbers are only for information. The atoms then move, by 0.9 amu^½ Å in mass-weighted distance, and give 1.00 eV to phonons, so the emission peaks at 2.49 eV. Of that relaxation, 0.38 eV is the correction for the cell's size, mostly for the ions' polarisation beyond it. The motion and its forces are only those within the cell. By the forces that set off that motion, the phonons' mean energy is 96 meV, and so the Huang–Rhys factor is 10. That makes the band 0.73 eV wide at half its height in the cold, and 0.75 eV at 300 K. The two states' parabolas cross 1.6 eV up, which is the classical barrier to capture without light. Any error in DD-RSH-CAM's gap passes into these energies.", "At a charge of 0 at least one starting structure didn't settle, or moved atoms too far out for this cell, and is left out. Where Cr has a partly filled d or f shell, its levels are less sure, since its starting structures and spins come from semilocal functionals, and a hybrid too can misplace such a shell."]}, "run_times": ["HSE06 single point, with a search for lower states, in our DFT code, 2 runs (96 atoms): 311 to 654 s each on 8 vCPUs (AMD EPYC).", "HSE06 relaxation, with a search for lower states, in our DFT code, 6 runs (96 atoms): 208 to 9,334 s each on 8 vCPUs (AMD EPYC, Intel Xeon).", "HSE06 band edges of the host in our DFT code (6 atoms): 5 s on 16 vCPUs (AMD EPYC).", "HSE06 relaxation of the host's own cell in our DFT code (6 atoms): 18 s on 8 vCPUs (AMD EPYC).", "HSE06 band edges of the host in our DFT code (6 atoms): 11 s on 8 vCPUs (AMD EPYC).", "DD-RSH-CAM single point, with a search for lower states, in our DFT code, 2 runs (96 atoms): 430 to 2,639 s each on 8 vCPUs (AMD EPYC, Intel Xeon).", "DD-RSH-CAM relaxation, with a search for lower states, in our DFT code, 6 runs (96 atoms): 293 to 7,574 s each on 8 vCPUs (AMD EPYC, Intel Xeon).", "DD-RSH-CAM band edges of the host in our DFT code (6 atoms): 8 s on 16 vCPUs (AMD EPYC).", "DD-RSH-CAM relaxation of the host's own cell in our DFT code (6 atoms): 23 s on 8 vCPUs (AMD EPYC).", "DD-RSH-CAM band edges of the host in our DFT code (6 atoms): 26 s on 8 vCPUs (AMD EPYC)."]}